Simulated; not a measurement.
{"formula": "BiNiSbO6", "space_group": "P4_2nm", "property": "altermagnetism and spin splitting", "method": {"name": "r²SCAN+U (U = 2.4 eV on Ni)", "program": "dft", "known_error": "Its classing of a given order agreed with a second analysis for all 137 antiferromagnets in our tests, so it is as sure as the calculated order and structure."}, "notes": ["These values belong to the calculated collinear order, which may well not be the real one, and another order would have others.", "In the calculated order, spins are opposed in half of the Ni–Ni pairs at 4.75 Å and in half at 5.81 Å. The real crystal's pattern can be another.", "The values leave out spin–orbit coupling.", "The remaining notes are on the crystal's structure and ground state.", "In our tests on oxides of divalent Mn or Ni, the gap in r²SCAN with a U was mostly too narrow, by up to 1.8 eV.", "r²SCAN+U can choose the wrong magnetic order, or give one to a crystal that really has none."], "caution": "The crystal's structure or ground state is in some doubt; see the notes after the results.", "structure": {"cell": {"a": 4.747, "c": 9.491}, "sites": [["Bi", "2a", 0, 0, 0], ["Ni", "2a", 0, 0, 0.3317], ["Sb", "2a", 0, 0, 0.6653], ["O", "4c", 0.1871, 0.1871, 0.5035], ["O", "4c", 0.1943, 0.1943, 0.8246], ["O", "4c", 0.2021, 0.2021, 0.1684]], "relaxed_in": "r²SCAN+U (U = 2.4 eV on Ni)", "starting_structure": "a calculated one from the Alexandria database"}, "values": {"is_altermagnet": false, "largest_spin_moment_within_a_sphere_μB": 1.71, "best_other_order_less_best_altermagnet_meV_per_magnetic_atom": -9.7}, "ground_state": {"method": "r²SCAN+U", "program": "dft", "energy_above_hull_meV_per_atom": 17, "magnetic_order": "antiferromagnetic"}, "notes_on_the_results": {"notes": ["It isn't an altermagnet, since a translation takes one spin's atoms to the other's, which makes the two spins' bands the same at every k-point. Of the orders that were searched, the best altermagnet lies 9.7 meV per Ni higher. That compares the best order of each sort on the structure and k-points of the search's rougher runs, and so leaves out what each gains by relaxing.", "The remaining notes are on the crystal's structure and ground state.", "The ground state's band edges weren't searched for again with spin–orbit coupling, so its gap with that may be too wide."]}}